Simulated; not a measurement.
{"formula": "Lu(SeO3)F", "space_group": "P2_1/m", "property": "point defect", "of": {"defect": "N on O's site", "site": ["O", "2e", 0.0809, 0.25, 0.4732]}, "method": {"name": "HSE06 supercell at one k-point, with the atoms held where r²SCAN left them after a search in PBEsol, and corrected for its size", "program": "VASP 6.6.1, with our DFT code for the band gap and the permittivities, and pydefect 0.10.1 for the correction"}, "notes": ["Charges from +1 to −1 were calculated, in a supercell of 48 atoms whose images lie 9.5 Å apart. There, at one mean-value k-point, away from Γ, VASP relaxed eleven defect structures with PBEsol, and then, with r²SCAN, the best at each charge that the defect held. A relaxation stops, often at its first step in the second functional, once it is predicted to gain under 4 meV more in the first or 8 meV in the second, and that gain is counted. One that runs out of steps may have up to 50 meV left. The size correction (after Kumagai and Oba) uses a static permittivity of 4.9 to 10.1 by axis. Of two sites it is on the one that is lowest at a charge of −1, by 0.01 eV in PBEsol. Its other charges were started only there, and on another site its levels may differ.", "Only the nearest neighbours are listed, so longer bonds may be left out.", "The remaining notes are on the crystal's structure and ground state.", "The gap in r²SCAN is typically 20 to 30% too narrow, by our tests."], "caution": "Some of these results are doubtful; see the notes after them.", "values": {"host_band_gap_eV": 5.41, "stable_charges": [1, 0, -1], "transition_levels": [{"charges": "+1/0", "above_valence_band_eV": 2.07, "below_conduction_band_eV": 3.34}, {"charges": "0/-1", "above_valence_band_eV": 2.49, "below_conduction_band_eV": 2.92}]}, "structure": {"cell": {"a": 4.304, "b": 6.89, "c": 6.485, "beta": 95.08}, "sites": [["Lu", "2e", 0.0382, 0.25, 0.129], ["Se", "2e", 0.8181, 0.25, 0.6472], ["O", "2e", 0.0809, 0.25, 0.4732], ["O", "4f", 0.0499, 0.5725, 0.1796], ["F", "2e", 0.5372, 0.25, 0.1368]], "relaxed_in": "r²SCAN", "starting_structure": "a calculated one from the Materials Project"}, "ground_state": {"method": "r²SCAN", "program": "our DFT code", "energy_above_hull_meV_per_atom": 2, "magnetic_order": "none"}, "notes_on_the_results": {"notes": ["VASP then ran HSE06 on three of the defect's structures and on the perfect cell, with the atoms held. Those are the states that were stable in r²SCAN or might become so, and the hybrid hasn't tested any other charge. The valence-band top is the perfect cell's highest level, moved by r²SCAN's step from its k-point to the true top, and the gap of 5.4 eV is HSE06's by our DFT code.", "As the Fermi level rises through the gap, the defect's charge goes from +1 to 0, then −1. (+1/0) lies 2.07 eV above the valence-band top and 3.34 eV below the conduction-band bottom. (0/−1) lies 2.49 eV above the valence-band top and 2.92 eV below the conduction-band bottom.", "Counting from the valence-band top, the study from r²SCAN's energies, in the same gap, has (+1/0) at 1.84 eV; (0/−1) at 2.37 eV.", "At a charge of −1, it has 1 Se at 1.65 Å and 1 Lu at 2.19 Å, where O had 1 Se at 1.67 Å and 1 Lu at 2.22 Å. At a charge of 0, with one unpaired electron and 69% of the atoms' spin on one N, it has 1 Se at 1.69 Å and 1 Lu at 2.32 Å, where O had 1 Se at 1.67 Å and 1 Lu at 2.22 Å. At a charge of +1, it has 2 Se at 1.78 to 1.81 Å, where O had 1 Se at 1.67 Å and 1 Lu at 2.22 Å (of which 1 Lu is now 2.82 Å away), and lies 1.2 Å off the site, and one Se atom has moved 0.8 Å towards the defect's site.", "At a charge of +1, HSE06 leaves a force of 0.7 eV/Å, net of any in the perfect cell, on an atom, so that state might gain up to some tenths of an eV by relaxing.", "HSE06 often makes so wide a gap too narrow, by a few tenths of an eV or, in the widest, by over 2 eV, so levels may lie further from one edge or both than is given, and one just inside the true gap may be missed.", "Another form of this crystal is 1 meV per atom lower, so this one may be unstable to a distortion that this supercell can't hold."], "on_the_method": {"known_error": "Only two deep acceptors' levels were checked, which were 0.06 and 0.13 eV deeper than measured."}}, "run_times": {"this_property": ["Our DFT code, r²SCAN single point (12 atoms, 48 k-points): 7 s on 4 vCPUs (AMD EPYC).", "Our DFT code, HSE06 single point with band energies (12 atoms, 36 k-points, bands at 2 k-points): 46 s on 16 vCPUs (Intel Xeon).", "Our DFT code, r²SCAN single point with band energies (12 atoms, 112 k-points, bands at 4 k-points): 7 s on 4 vCPUs (AMD EPYC).", "Our DFT code, r²SCAN DFPT Γ-point phonons, permittivity and Born charges with their ground state (12 atoms, 48 k-points, further k-points of its own for the field's response): 30 s on 16 vCPUs (AMD EPYC).", "pydefect, finite-size charge corrections, 12 runs: 2 to 3 s each on 4 vCPUs, summing to 30 s.", "Its runs, timed or not, include those on the perfect crystal, and the semilocal search for the defect's structures."]}}